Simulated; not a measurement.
{"formula": "Hf10FeSnSb4", "space_group": "I422", "property": "magnetic ground state among collinear orders", "method": {"name": "r²SCAN", "program": "dft", "known_error": "On metals of V to Ni other than oxides and halides in our tests, it told rightly whether a magnet has a net moment or is an antiferromagnet in 82 of 96, made strong magnets' net moments 14% too large on average, and gave moments to 13 of 22 that have no magnetic order. Its competing phases and elements may have used any of our builds. Put on one zero, their energies agreed within 0.13 meV per atom in nine of ten, but about one magnetic run in fifty ended in another state."}, "notes": ["The moments are spins alone, and a site's is that within a sphere whose radius is about 0.4 of its atom's shortest bond.", "A label such as Hf2 counts that element's sites, in the structure's order.", "The values with spin–orbit coupling rest on a further run, with no atom moved and the spins started along c. All the others leave it out.", "r²SCAN puts the magnetic metals Cr, Fe and Co too low in energy beside many of their compounds, so one that has been made can seem unstable, most of all where that element is among its competing phases.", "Plain r²SCAN's moments in the antiferromagnetic metals that we tested were about right where the measured ones are large, but 1 to 2 μB too high where those are about 2 μB or less. Plain r²SCAN also gives moments, small or large, to many metals that have no magnetic order."], "caution": "Some of these results are doubtful; see the notes after them.", "structure": {"cell": {"a": 10.977, "c": 5.57}, "sites": [["Hf", "4c", 0, 0.5, 0], ["Hf", "16k", 0.0759, 0.2165, 0.2388], ["Fe", "2a", 0, 0, 0], ["Sn", "2b", 0, 0, 0.5], ["Sb", "8j", 0.1639, 0.6639, 0.25]], "relaxed_in": "r²SCAN", "starting_structure": "a calculated one, made by putting other elements into a structure from the Materials Project or the Crystallography Open Database and relaxing it with the learned potential PET-OMat"}, "values": {"magnetic_order": "antiferromagnetic", "kind_of_order_is_decided_in_this_method": true, "net_moment_μB_per_formula_unit": 0.0, "site_moments_μB": {"Hf2": [0.03, -0.03], "Fe": [2.62, -2.62]}, "with_spin_orbit": {"sizes_of_spin_moments_μB": {"Fe": 2.58}}, "without_it_on_the_same_k_points": {"sizes_of_spin_moments_μB": {"Fe": 2.59}}, "list_of_orders": [{"order": "the ground state's order (spins opposed in none of the Fe–Fe pairs at 5.57 Å and half at 8.25 Å)", "energy_meV_per_magnetic_atom": -6.8}, {"order": "parallel spins", "energy_meV_per_magnetic_atom": 0}, {"order": "spins opposed in none of the Fe–Fe pairs at 5.57 Å and all at 8.25 Å", "energy_meV_per_magnetic_atom": 15.7}, {"order": "spins opposed in half of the Fe–Fe pairs at 5.57 Å and 1/4 at 8.25 Å", "energy_meV_per_magnetic_atom": 28}, {"order": "spins opposed in all of the Fe–Fe pairs at 5.57 Å and half at 8.25 Å", "energy_meV_per_magnetic_atom": 47}]}, "ground_state": {"method": "r²SCAN", "program": "dft", "energy_above_hull_meV_per_atom": 3}, "notes_on_the_results": {"notes": ["By their coarse meshes of k-points, the list's energies can be several meV off.", "Spins are parallel out to 5.57 Å, and opposed in half of the Fe–Fe pairs at 8.25 Å and in all at 10.98 Å. The spins form alternating (110) layers, 7.8 Å apart.", "This is the lowest state found from six collinear starts. The list's distances and energies, per Fe, are from rougher runs with fewer k-points, on the structure relaxed from parallel spins. With the full k-points, and relaxed only where that promised a gain, this state lies 7.1 meV per Fe below parallel spins. Relaxing this order promised next to no gain, so its structure is the one to which the parallel start relaxed. The list leaves out the state without moments, which lies at +533."]}}